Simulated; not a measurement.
{"formula": "Cs2Br3Cl6", "space_group": "C2/c", "property": "magnetic ground state among collinear orders", "method": {"name": "r²SCAN+rVV10", "program": "dft", "known_error": "On insulators without a U in our tests, it told rightly whether a magnet has a net moment or is an antiferromagnet in 124 of 135, missed measured ordered moments by 0.4 μB on average, and gave an order to 9 of 22 that really have none. Its competing phases and elements may have used any of our builds. Put on one zero, their energies agreed within 0.13 meV per atom in nine of ten, but about one magnetic run in fifty ended in another state."}, "notes": ["The moments are spins alone, and a site's is that within a sphere whose radius is about 0.4 of its atom's shortest bond.", "A label such as Br1 counts that element's sites, in the structure's order."], "caution": "Some of these results are doubtful; see the notes after them.", "structure": {"cell": {"a": 19.589, "b": 5.026, "c": 15.146, "beta": 102.37}, "sites": [["Cs", "8f", 0.1408, 0.258, 0.0106], ["Br", "4e", 0, 0.253, 0.25], ["Br", "8f", 0.1602, 0.4966, 0.7646], ["Cl", "8f", 0.0259, 0.2516, 0.41], ["Cl", "8f", 0.1, 0.2338, 0.6458], ["Cl", "8f", 0.2181, 0.7563, 0.8929]], "relaxed_in": "r²SCAN+rVV10", "starting_structure": "a calculated one from the Alexandria database"}, "values": {"magnetic_order": "ferromagnetic", "kind_of_order_is_decided_in_this_method": false, "net_moment_μB_per_formula_unit": 1.0, "magnetisation_T": 0.032, "site_moments_μB": {"Br1": 0.2, "Br2": 0.11, "Cl1": 0.06, "Cl2": 0.04, "Cl3": 0.04}, "list_of_orders": [{"order": "spins opposed in all of the Br1–Br1 pairs at 5.03 Å, none at 7.97 Å and half at 10.11 Å", "energy_meV_per_magnetic_atom": -0.2}, {"order": "spins opposed in all of the Br1–Br1 pairs at 5.03 Å, all at 7.97 Å and half at 10.11 Å", "energy_meV_per_magnetic_atom": -0.2}, {"order": "spins opposed in all of the Br1–Br1 pairs at 5.03 Å, half at 7.97 Å and half at 10.11 Å", "energy_meV_per_magnetic_atom": -0.2}, {"order": "spins opposed in none of the Br1–Br1 pairs at 5.03 Å, all at 7.97 Å and none at 10.11 Å", "energy_meV_per_magnetic_atom": 0.0}, {"order": "parallel spins", "energy_meV_per_magnetic_atom": 0}]}, "ground_state": {"method": "r²SCAN+rVV10", "program": "dft", "energy_above_hull_meV_per_atom": 72}, "notes_on_the_results": {"notes": ["By their coarse meshes of k-points, the list's energies can be several meV off.", "The crystal's relaxation moved far from the starting structure.", "The magnetic order is undecided, since the lowest states are too close to rank with confidence. One of them has opposed spins and no net moment, and the values are for another.", "No state is clearly lower than this one, of those found from 15 collinear starts. The list's distances and energies, per Br, are from rougher runs with fewer k-points, on the structure relaxed from parallel spins. With the full k-points, and relaxed only where that promised a gain, the best other state lies 0.2 meV per Br lower. That is so slight that parallel spins are shown by convention. The gap depends on the order: in r²SCAN+rVV10 and on the same k-points, another state, with opposed spins and no net moment, has a gap that is 0.09 eV wider. The list leaves out further states, from 0.0 up. One rougher run, whose opposed spins are slight within the atomic spheres, ended 0.4 meV per Br above parallel spins, and isn't counted among the other states.", "In r²SCAN+rVV10, a gap as narrow as this crystal's is often half the real one, or less."]}}